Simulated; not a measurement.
{"formula": "BaZrO3", "space_group": "Pm-3m", "property": "the electronic and static permittivities, Born charges and optical vibrations at Γ", "method": {"name": "the dielectric response, starting from the crystal as relaxed in r²SCAN", "program": "our DFT code", "run_in": "r²SCAN", "as_run": ["Our DFT code calculated the response to a field and the vibrations at Γ by perturbation theory in r²SCAN, for the relaxed crystal."], "by_quantity": ["birefringence: r²SCAN, of the electrons alone, at long wavelengths; in size", "refractive index: r²SCAN, of the electrons alone, at long wavelengths"], "in_general": "Perturbation theory gives the electronic permittivity and, except in most magnets, the Born charges. Where it can't take the ground state's functional, another stands in. Harmonic vibrations give the ions' part. Against measurements, r²SCAN's electronic permittivity was typically 5% off (HSE06's 2%), at worst 31% high or 66% low, and the top frequency 3%. Across 120 crystals, r²SCAN's static permittivity was typically 4% off below 20, and 21% above. Our DFT code gives the electrons' response and force constants. A repeat uses VASP. Our own scripts take slopes where runs give only forces or Berry phases, impose symmetry and sum rules, find the modes, and apply Gonze and Lee's formulas."}, "notes": ["Our DFT code calculated the response to a field and the vibrations at Γ by perturbation theory in r²SCAN, for the relaxed crystal."], "values": {"electronic_permittivity": 4.48, "static_permittivity": 54.3, "refractive_index": 2.117, "birefringence": 0, "lowest_optical_vibration_at_Γ_in_cm⁻¹": 104, "highest_vibration_at_Γ_without_the_longitudinal_shift_in_cm⁻¹": 495, "highest_vibration_at_Γ_with_the_longitudinal_shift_in_cm⁻¹": 691}, "structure": {"cell": {"a": 4.205}, "sites": [["Ba", "1a", 0, 0, 0], ["Zr", "1b", 0.5, 0.5, 0.5], ["O", "3c", 0, 0.5, 0.5]], "relaxed_in": "r²SCAN", "starting_structure": "a measured one from the Crystallography Open Database"}, "notes_on_the_results": {"notes": ["Electronic permittivity ε∞, with the ions held: 4.48. Well below the gap and above the vibrations, the mean gives a refractive index of 2.117.", "Born charges in e, as means over directions: Ba +2.71, Zr +6.01, O −2.91 (principal values −4.73, −2.00 and −2.00).", "Static permittivity, with the ions free and the cell held: 54.3. Of the 49.8 that the ions add to the mean, 28.6 comes from the vibration at 104 cm⁻¹ (kinetic energy 45% Ba, 43% O and 12% Zr) and 19.2 from that at 198 cm⁻¹ (54% Zr and 41% O). The polar vibrations' mean frequency, weighted by what each adds and taken over inverse squares, is 126 cm⁻¹.", "Optical vibrations at Γ, without the longitudinal shift, in cm⁻¹: 104* (×3), 198* (×3), 199 (×3), 495* (×3). Those marked * are infrared-active. The lowest one's kinetic energy is 45% Ba, 43% O and 12% Zr, and the highest one's 99% O. With the field that a long polar wave brings, the highest frequency in any direction is 691 cm⁻¹, and that vibration's kinetic energy is 86% O and 12% Zr."]}, "run_times": {"this_calculation": ["Our DFT code, r²SCAN DFPT Γ-point phonons, permittivity and Born charges with their ground state (5 atoms, 128 k-points, 128-point k-mesh for the field's response in a reduced basis): 59 s on 4 vCPUs (Intel Xeon)."]}}